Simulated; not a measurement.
{"formula": "NbOF3", "space_group": "P4_2/mnm", "property": "band gap", "method": {"name": "HSE06, without phonons or spin–orbit coupling, but for the values that name the coupling", "program": "dft"}, "notes": ["HSE06's band edges were sought on its k-mesh, at points where the ground state's bands lie at or near their edges, and where its own levels pointed to a narrower gap. So a place that symmetry doesn't fix is usually taken from those bands, and is only rough.", "Coordinates of k are in the reciprocal axes of the conventional cell."], "values": {"band_gap_eV": 4.89, "gap_type": "indirect", "valence_top_at": "near k = (0.46, 0.46, 0.12)", "conduction_bottom_at": "Γ", "least_direct_gap_eV": 5.06, "least_direct_gap_at": "near k = (0, 0, 0.05)", "band_gap_with_spin_orbit_eV": 4.89}, "structure": {"cell": {"a": 8.324, "c": 3.788}, "sites": [["Nb", "4f", 0.1461, 0.1461, 0], ["O", "4g", 0.3744, 0.6256, 0], ["F", "4g", 0.1042, 0.8958, 0], ["F", "8i", 0.1226, 0.3656, 0]], "relaxed_in": "r²SCAN+rVV10", "starting_structure": "a calculated one from the Materials Project"}, "ground_state": {"method": "r²SCAN+rVV10", "program": "dft", "energy_above_hull_meV_per_atom": 64, "band_gap_eV": 3.85, "magnetic_order": "none"}, "notes_on_the_results": {"notes": ["Spin–orbit coupling doesn't change the gap in r²SCAN on this structure, and so is taken not to change HSE06's.", "The remaining notes are on the crystal's structure and ground state.", "The crystal lies 64 meV per atom above another structure of this formula, one from our own calculations in space group Cmcm."], "on_the_method": {"known_error": "In our tests on 35 oxides of early transition metals to which it gave over 4 eV, HSE06's gap was always wider than the measured one, mostly an edge of absorption, by 1.0 eV on average."}}, "run_times": {"this_property": ["HSE06 single point with band energies (20 atoms, 45 k-points, bands at 7 k-points): 35 s on 16 vCPUs (Intel Xeon).", "r²SCAN single point, 2 runs (20 atoms): 5 s (32 k-points) and 20 s (160 k-points) on 4 vCPUs.", "r²SCAN single point with band energies, 3 runs (20 atoms, 32 k-points): from 16 s (bands at 26 k-points) to 22 s (bands at 29 k-points) on 4 vCPUs (Intel Xeon), summing to 58 s.", "r²SCAN+SOC single point with band energies (20 atoms, 32 k-points, with a search for the band edges over many further k-points): 18 s on 16 vCPUs (Intel Xeon).", "Together these used 20 vCPU-minutes.", "Of these, the runs added for a study of the band edges with spin–orbit coupling (methods run: r²SCAN, r²SCAN+SOC) used 10 vCPU-minutes.", "A calculation may also rest on runs that weren't added for it."]}}